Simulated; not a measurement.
{"formula": "Mg(BF4)2", "space_group": "C2/m", "property": "electric field gradients and quadrupole couplings", "method": {"name": "r²SCAN+rVV10", "program": "dft", "known_error": "In our tests on 74 crystals, 83 quadrupole couplings of various elements lay typically 10% from the measured ones, and within 25% four times in five, though small ones can be far off."}, "notes": ["The gradients are for atoms at rest. Vzz is the tensor's principal value of largest size. A coupling is the size of eQVzz/h, for the isotope's tabulated quadrupole moment Q (Stone, IAEA, INDC(NDS)-0833, 2021). A site's number counts its element's sites in the structure's order.", "The remaining notes are on the crystal's structure and ground state.", "The gap of a halide in r²SCAN+rVV10 is typically 25 to 35% too narrow, by our tests."], "structure": {"cell": {"a": 9.257, "b": 5.852, "c": 4.64, "beta": 100.54}, "sites": [["Mg", "2a", 0, 0, 0], ["B", "4i", 0.1965, 0, 0.6639], ["F", "4i", 0.1537, 0, 0.3534], ["F", "4i", 0.3435, 0, 0.7425], ["F", "8j", 0.1273, 0.1894, 0.7775]], "relaxed_in": "r²SCAN+rVV10", "starting_structure": "a calculated one from the Alexandria database"}, "values": {"sites": {"Mg": {"Vzz_1e21_V_per_m2": 1.59, "asymmetry": 0.5, "isotope": "25Mg", "quadrupole_coupling_size_MHz": 7.67, "highest_NQR_line_MHz": 2.2}, "B": {"Vzz_1e21_V_per_m2": -0.8, "asymmetry": 0.07, "Vzz_axis": "towards a neighbouring F", "isotope": "11B", "quadrupole_coupling_size_MHz": 0.79, "highest_NQR_line_MHz": 0.395}, "F1": {"Vzz_1e21_V_per_m2": 16.3, "asymmetry": 0.01}, "F2": {"Vzz_1e21_V_per_m2": 15.0, "asymmetry": 0.11}, "F3": {"Vzz_1e21_V_per_m2": 13.4, "asymmetry": 0.35}}}, "ground_state": {"method": "r²SCAN+rVV10", "program": "dft", "energy_above_hull_meV_per_atom": 62, "magnetic_order": "none"}, "notes_on_the_results": {"notes": ["By Löwdin's projections, B's p orbital along the axis of Vzz holds 0.53 electrons, and the two across it 0.51 each on average. These counts move charge from anions to cations, so they compare only between sites with like neighbours, and to about 0.03 electron. In our tests an imbalance of under 0.2 electron followed the gradient poorly.", "The remaining notes are on the crystal's structure and ground state.", "The crystal lies 62 meV per atom above another structure of this formula, one built by analogy with a form of BaB₂F₈, in space group P-3m1."]}, "run_times": {"this_property": ["r²SCAN+rVV10 single point with electric field gradients (11 atoms, 324 k-points): 5 s on 16 vCPUs (AMD EPYC).", "r²SCAN+rVV10 single point (11 atoms, 324 k-points): 7 s on 16 vCPUs (AMD EPYC).", "Together these used 3.2 vCPU-minutes."]}}